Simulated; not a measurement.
{"formula": "Sr2AgAl3Ge4", "space_group": "P-4m2", "property": "orbital make-up of the electronic states", "method": {"name": "r²SCAN, with Löwdin's projections of the states", "program": "our DFT code", "known_error": "In our tests on 61 crystals, our DFT code and VASP agreed within 0.05 eV on a centre and 1 point on a share nine times in ten, but another choice of orbitals often changes a share by 10 to 60% of itself, and typically moves a centre by 0.1 eV, or by 0.3 for an early metal's d and 0.7 for a metal's p."}, "notes": ["Our DFT code projects the states on free atoms' orbitals, made orthogonal by Löwdin's method, and our own script averages over energy, so counts and shares are approximate.", "A shell's centre is the mean energy of the middle 80% of its filled states, over all its element's atoms, and its marks are the means around their 10% and 90% points. Its count includes its share of the bonds, so a formally empty shell has one too.", "Energies are from the Fermi level, and states are counted down to −12 eV, or −17 for Al 3p, Ge 4s and Ge 4p. A shell may have gaps between its marks, so its centre is a mean and needn't be a level. Weight in a distant band can pull a mark far out, and the centre too.", "Densities of states are of both spins, and are converged to about 5%, except beside narrow peaks and in dips. Those at the Fermi level are averaged over about 0.1 eV, so beside a steep edge they take in its tail.", "The rest of the states lies in shells that aren't named, such as most elements' outer s, or in no orbital, as between the atoms. Most metals' empty p shells aren't projected on, so their neighbours' counts and shares take in part of that weight.", "The empty d shell of Sr is projected on for the shares, and not for the counts.", "The d shell of Sr is wide enough to take in part of the neighbours' states, so its weight at the Fermi level can be too high."], "values": {"filled_shells": {"Ag 4d": {"electrons_per_atom": 9.8, "centre_eV": -5.27, "lower_mark_eV": -5.9, "upper_mark_eV": -3.9}, "Al 3p": {"electrons_per_atom": 2.1, "centre_eV": -4.59, "lower_mark_eV": -9.9, "upper_mark_eV": -1.4}, "Ge 4s": {"electrons_per_atom": 1.4, "centre_eV": -8.82, "lower_mark_eV": -10.9, "upper_mark_eV": -3.1}, "Ge 4p": {"electrons_per_atom": 3.3, "centre_eV": -3.22, "lower_mark_eV": -6.5, "upper_mark_eV": -0.9}}, "states_at_the_fermi_level_per_eV_per_atom": 0.19, "mean_states_per_eV_per_atom_in_ranges_from_the_fermi_level": {"−1.5 to 0 eV": 0.28, "−0.3 to 0 eV": 0.2, "0 to 0.3 eV": 0.23, "0 to 1.5 eV": 0.37}, "shares_at_the_fermi_level_percent": {"Ge 4p": 44, "Al 3p": 18, "Sr 4d": 11, "Ge 4s": 6, "Ag 4d": 2, "the rest": 19}, "states_at_the_fermi_level_per_eV_per_atom_of_its_element": {"Sr 4d": 0.1, "Ag 4d": 0.038, "Al 3p": 0.11, "Ge 4s": 0.031, "Ge 4p": 0.21}}, "structure": {"cell": {"a": 4.587, "c": 10.28}, "sites": [["Sr", "2g", 0, 0.5, 0.2544], ["Ag", "1a", 0, 0, 0], ["Al", "1b", 0.5, 0.5, 0], ["Al", "2g", 0, 0.5, 0.6184], ["Ge", "1c", 0.5, 0.5, 0.5], ["Ge", "1d", 0, 0, 0.5], ["Ge", "2g", 0, 0.5, 0.8621]], "relaxed_in": "r²SCAN", "starting_structure": "a calculated one from the Alexandria database"}, "ground_state": {"method": "r²SCAN", "program": "our DFT code", "energy_above_hull_meV_per_atom": 96, "magnetic_order": "none"}, "notes_on_the_results": {"notes": ["Within 1.5 eV of the Fermi level the density of states, per eV and atom and averaged over about 0.1 eV, is highest (0.53) at +0.90 eV. Within 1.5 eV of the Fermi level it is lowest (0.19) at −0.10 eV."]}, "run_times": {"this_property": ["Our DFT code, r²SCAN single point with density of states, 2 runs (10 atoms, 256 k-points, 1,372-point k-mesh for the density of states): 26 to 29 s each on 16 vCPUs (AMD EPYC).", "Of these, the runs added for the analysis of the shells (methods run: r²SCAN) used 7.7 vCPU-minutes.", "Of these, the runs added for the analysis of the Fermi level (methods run: r²SCAN) used 6.9 vCPU-minutes.", "A calculation may also rest on runs that weren't added for it."]}}